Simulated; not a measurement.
{"property": "segregation of a dopant, solute or vacancy to a planar fault", "host": "Os", "host_structure": "hcp", "fault": "I2 stacking fault on (0 0 0 1)", "guest": "Ru on a site of Os", "series": ["Guests on sites of Os at the I2 stacking fault on (0 0 0 1) in hcp Os"], "definition": "A segregation energy is that of the cell with the guest at a site, less that with it at the reference, 11.9 Å from the fault's middle. A negative one means that the fault binds the guest.", "method": "r²SCAN, with plane waves and PAW, in a fixed periodic cell of 144 sites, in which the faults lie 26 Å apart and the guest 9.5 Å from its images. The learned potential PET-MAD, which knows no charge, relaxed 15 starts, with the guest or its neighbours pushed off each site. r²SCAN relaxed every atom, from each ideal site, keeping each start's symmetry. The plane waves faded out smoothly about a cutoff of 540 eV, with Gaussian smearing of 0.2 eV, and energies are taken to zero width. It was relaxed on 4×4×1 k-points, and its energy is on 7×7×2. The DFT code's search for lower electronic states ran on each final structure, on the coarser mesh, and included magnetic ones. PBEsol and RPBE repeated the main sites as single points on r²SCAN's structures, at 360 and 360 eV. The structures were scaled by 0.997 for PBEsol and 1.010 for RPBE, which brings the pure host to that functional's own volume. There is no spin–orbit coupling, and no vibration or temperature. Neighbours are listed out to 3.26 Å, or to 1.22 times the nearest one's distance if that is more.", "known_errors": "No segregation energy has been checked directly. The changes that they imply in an intrinsic fault's energy missed their check against four measured alloys of Cu and Ag, with 5 to 10% of solute: all fell, as measured, but the median error was 75% (8 mJ/m²), and the three of Cu fell too far. Wider or longer cells, or denser k-meshes, moved the energies of ten substitutional solutes in nonmagnetic elemental metals by 0.005 eV (5%) on average, and at most by 0.02. Larger cells weren't tried in compounds. A search with three times the starts and no symmetry changed one of 13 cases drawn at random, none of them an interstitial, by over 0.01 eV. That was Ni in TiN, by 0.06, which can leave its site in several directions. A metal's expansion is an estimate, corrected by the finer mesh's stress and a guessed stiffness, and can differ by 0.05 Å from its relaxed structure's.", "segregation_energy_on_the_site_nearest_the_fault's_middle_eV": {"r2SCAN": -0.04, "PBEsol": -0.031, "RPBE": -0.039}, "agreement": "The methods agree on the sign. They span 0.009, or 25% of their mean size.", "sites": [{"height_ang": -1.13, "segregation_energy_eV": {"r2SCAN": -0.04, "PBEsol": -0.031, "RPBE": -0.039}, "r2SCAN": {"without_the_guest": {"stacking": "cubic", "neighbours_ang": "3 Os at 2.678, 6 Os at 2.738, 3 Os at 2.753", "bader_charge_e": -0.02}, "neighbours_ang": "1 Os at 2.671, 2 Os at 2.677, 6 Os at 2.741, 2 Os at 2.753, 1 Os at 2.762", "move_off_the_site_ang": 0.01, "bader_charge_e": 0.1, "segregation_on_the_coarser_mesh_eV": -0.052}}, {"height_ang": -3.29, "segregation_energy_eV": {"r2SCAN": 0.004, "PBEsol": 0.003, "RPBE": 0.004}, "r2SCAN": {"without_the_guest": {"stacking": "hexagonal", "neighbours_ang": "3 Os at 2.661, 3 Os at 2.678, 6 Os at 2.738", "bader_charge_e": 0.02}, "neighbours_ang": "3 Os at 2.660, 1 Os at 2.676, 2 Os at 2.682, 6 Os at 2.736", "move_off_the_site_ang": 0.0, "bader_charge_e": 0.12, "segregation_on_the_coarser_mesh_eV": 0.004}}, {"height_ang": -5.43, "segregation_energy_eV": {"r2SCAN": 0.004}, "r2SCAN": {"without_the_guest": {"stacking": "hexagonal", "neighbours_ang": "3 Os at 2.661, 3 Os at 2.684, 6 Os at 2.738", "bader_charge_e": 0.0}, "neighbours_ang": "3 Os at 2.659, 3 Os at 2.684, 6 Os at 2.737", "move_off_the_site_ang": 0.0, "bader_charge_e": 0.11, "segregation_on_the_coarser_mesh_eV": 0.0}}, {"height_ang": -9.76, "segregation_energy_eV": {"r2SCAN": -0.006}, "r2SCAN": {"without_the_guest": {"stacking": "hexagonal", "neighbours_ang": "6 Os at 2.675, 6 Os at 2.738", "bader_charge_e": 0.0}, "neighbours_ang": "4 Os at 2.674, 2 Os at 2.677, 6 Os at 2.736", "move_off_the_site_ang": 0.0, "bader_charge_e": 0.11, "segregation_on_the_coarser_mesh_eV": -0.006}}, {"height_ang": -11.91, "role": "the reference", "stands_at_eV": 0.0, "r2SCAN": {"without_the_guest": {"stacking": "hexagonal", "neighbours_ang": "3 Os at 2.673, 3 Os at 2.678, 6 Os at 2.738", "bader_charge_e": 0.0}, "neighbours_ang": "3 Os at 2.673, 3 Os at 2.677, 6 Os at 2.737", "move_off_the_site_ang": 0.0, "bader_charge_e": 0.11}}], "change_in_the_fault's_energy_for_each_percent_of_those_sites_mJ_per_m2": {"about": "It's an estimate for dilute guests spread at random, with no segregation. One part sums the energies on the 6 atomic planes of Os nearest the fault, and is uncertain by about 0.9, from the reference alone. The other is from the fault's own stress, as each per cent changes the lattice by −0.011%, taken as alike along all axes.", "r2SCAN": -2.2, "its_parts": {"from_the_sites": -1.6, "from_the_lattice": -0.6}}, "relaxation_volume_at_the_reference_from_the_cell's_pressure_r2SCAN_ang3": -0.5, "clean_fault_r2SCAN": {"energy_mJ_per_m2": 810, "expansion_along_the_normal_ang": 0.08, "volume_for_each_site_ang3": 14.06}, "perfect_crystal_r2SCAN": {"space_group": "P6_3/mmc (194)", "unstrained_cell_to_which_the_indices_refer": {"a_ang": 2.738, "b_ang": 2.738, "c_ang": 4.318, "alpha": 90.0, "beta": 90.0, "gamma": 120.0}, "bulk_modulus_at_fixed_shape_and_sites_GPa": 427}, "structures_r2SCAN": {"about": "The atoms are those nearest the guest, in Å from it, with z along the fault's normal.", "cell_ang": [[8.214, -4.743, 0.0], [0.0, 9.485, 0.0], [-1.369, -0.79, 25.987]], "at_a_height_of_-1.13_ang": ["Ru 0.000 0.000 0.000", "Os -1.361 -0.786 -2.160", "Os 0.006 1.582 -2.160", "Os 1.373 -0.786 -2.160", "Os -1.371 -2.372 0.000", "Os -2.740 -0.002 0.000", "Os 1.369 2.375 0.000", "Os 2.741 -0.002 0.000", "Os 1.373 -2.372 0.000", "Os -1.368 2.375 0.000", "Os 0.009 -1.578 2.256", "Os -1.362 0.797 2.256", "Os 1.381 0.797 2.256", "Os 0.006 -3.155 -2.158", "Os -2.729 1.583 -2.158", "Os 2.742 1.583 -2.158", "Os -2.724 -1.573 2.251", "Os 2.743 -1.573 2.251", "Os 0.009 3.162 2.251", "Os 0.005 0.003 -4.300", "Os -1.365 -0.788 4.415", "Os 0.004 1.583 4.415", "Os 1.373 -0.788 4.415", "Os -1.363 3.956 -2.161", "Os 2.745 -3.159 -2.161", "Os 4.114 -0.787 -2.161", "Os 1.375 3.956 -2.161", "Os -4.106 -2.370 0.000", "Os 0.001 4.742 0.000", "Os 4.107 -2.371 0.000"], "at_the_reference": ["Ru 0.000 0.000 0.000", "Os 1.366 0.789 2.157", "Os -0.001 -1.578 2.157", "Os -1.367 0.789 2.157", "Os 1.367 0.789 -2.162", "Os 0.000 -1.578 -2.162", "Os -1.367 0.789 -2.162", "Os 1.371 2.369 0.000", "Os 2.737 0.003 0.000", "Os -1.366 -2.372 0.000", "Os 1.366 -2.372 0.000", "Os -2.737 0.003 0.000", "Os -1.371 2.369 0.000", "Os 2.735 -1.580 2.152", "Os -0.001 3.159 2.152", "Os -2.736 -1.580 2.152", "Os -2.736 -1.579 -2.157", "Os 2.736 -1.579 -2.157", "Os 0.000 3.159 -2.157", "Os 0.000 0.000 4.316", "Os 0.001 0.000 -4.317", "Os 1.369 -3.954 2.155", "Os -2.740 3.162 2.155", "Os -1.370 -3.954 2.155", "Os -4.109 0.790 2.155", "Os 2.739 3.163 -2.160", "Os 4.108 0.791 -2.160", "Os 1.369 -3.953 -2.160", "Os -2.739 3.162 -2.160", "Os 0.000 -4.742 0.000"]}, "run_times": ["r²SCAN relaxation of the perfect crystal, in the DFT code (2 atoms): 24 s on 8 vCPUs (AMD EPYC).", "r²SCAN relaxation of a fault, with single points of it and of the perfect crystal, in the DFT code (12 atoms): 602 s on 16 vCPUs (AMD EPYC 9755).", "a search of a guest's sites and forms on the learned potential PET-MAD (144 atoms): 44 s on 16 vCPUs (Intel Xeon).", "r²SCAN runs of the wide cell without a guest, in the DFT code, 2 runs (144 atoms): 220 to 1,464 s each on 16 vCPUs (AMD EPYC 9755).", "r²SCAN relaxation and single point of a guest at one site, in the DFT code, 5 runs (144 atoms): 3,419 to 5,671 s each on 16 vCPUs (AMD EPYC, AMD EPYC 9755, Intel Xeon, Intel Xeon 6975P-C).", "PBEsol search for the perfect crystal's volume, in the DFT code (2 atoms): 12 s on 8 vCPUs (AMD EPYC).", "PBEsol single points on r²SCAN's structures, in the DFT code, 3 runs (144 atoms): 2,248 to 4,697 s each on 16 vCPUs (Intel Xeon).", "RPBE search for the perfect crystal's volume, in the DFT code (2 atoms): 15 s on 8 vCPUs (AMD EPYC).", "RPBE single points on r²SCAN's structures, in the DFT code, 3 runs (144 atoms): 1,180 to 3,636 s each on 16 vCPUs (Intel Xeon)."]}